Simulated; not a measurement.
{"formula": "Ag2FeSiS4", "space_group": "Pc", "property": "infrared spectrum", "method": {"name": "r²SCAN, from the harmonic vibrations at Γ and the Born charges, with those charges from Berry phases, and with the electronic permittivity in HSE06", "program": "dft", "known_error": "In our tests of r²SCAN on 200 measured infrared and Raman lines of 41 crystals, half of the frequencies were within 1.6% and nine in ten within 7%, soft ones worst, but no intensity was compared with a measurement; none of those tests was on a magnet."}, "notes": ["In our tests HSE06's electronic permittivity was 5% below the measured one in MnO, and 7 to 25% below PBEsol+U's in four oxides.", "By symmetry, the optical modes are 22A′ + 23A″, seen in both Raman and infrared spectra.", "Only a few kinds of bond are examined in naming a mode's motion, so it may also stretch others.", "The lines are at their harmonic, transverse frequencies. Stability away from Γ wasn't calculated. Intensities are areas, averaged over directions and for a mole of the formula as it's written. A relative one has the largest as 100. Brackets give the direction of the field that is absorbed. Only the main shares of the kinetic energy are given.", "The remaining notes are on the crystal's structure and ground state.", "r²SCAN can choose the wrong magnetic order, or give one to a crystal that really has none."], "caution": "The crystal's structure or ground state is in some doubt; see the notes after the results.", "values": {"infrared_active_lines": 45, "strongest_line_cm-1": 495, "its_intensity_km_per_mol": 662, "total_intensity_km_per_mol": 2598, "highest_polar_longitudinal_frequency_cm-1": 531, "lines": [{"frequency_cm-1": 35, "symmetry": "A″ (∥ b)", "relative_intensity": 0, "raman_active": true, "kinetic_energy": "Ag 84%"}, {"frequency_cm-1": 37, "symmetry": "A′ (⊥ b)", "relative_intensity": 0, "raman_active": true, "kinetic_energy": "Ag 80%"}, {"frequency_cm-1": 40, "symmetry": "A″ (∥ b)", "relative_intensity": 0, "raman_active": true, "kinetic_energy": "Ag 79%"}, {"frequency_cm-1": 42, "symmetry": "A′ (⊥ b)", "relative_intensity": 0, "raman_active": true, "kinetic_energy": "Ag 87%"}, {"frequency_cm-1": 51, "symmetry": "A″ (∥ b)", "relative_intensity": 0, "raman_active": true, "kinetic_energy": "Ag 78%"}, {"frequency_cm-1": 51, "symmetry": "A′ (⊥ b)", "relative_intensity": 0, "raman_active": true, "kinetic_energy": "Ag 88%"}, {"frequency_cm-1": 62, "symmetry": "A″ (∥ b)", "relative_intensity": 0, "raman_active": true, "kinetic_energy": "Ag 83%"}, {"frequency_cm-1": 63, "symmetry": "A″ (∥ b)", "relative_intensity": 0, "raman_active": true, "kinetic_energy": "Ag 89%"}, {"frequency_cm-1": 66, "symmetry": "A′ (⊥ b)", "relative_intensity": 0, "raman_active": true, "kinetic_energy": "Ag 90%"}, {"frequency_cm-1": 86, "symmetry": "A″ (∥ b)", "relative_intensity": 0, "raman_active": true, "kinetic_energy": "Ag 47%, Fe 26%, S 19%"}, {"frequency_cm-1": 92, "symmetry": "A′ (⊥ b)", "relative_intensity": 0, "raman_active": true, "kinetic_energy": "Ag 44%, Fe 30%, S 19%"}, {"frequency_cm-1": 98, "symmetry": "A′ (⊥ b)", "relative_intensity": 0, "raman_active": true, "kinetic_energy": "Fe 39%, Ag 29%, S 23%"}, {"frequency_cm-1": 108, "symmetry": "A′ (⊥ b)", "relative_intensity": 0, "raman_active": true, "kinetic_energy": "Fe 44%, Ag 27%, S 22%"}, {"frequency_cm-1": 109, "symmetry": "A″ (∥ b)", "relative_intensity": 0, "raman_active": true, "kinetic_energy": "Fe 58%, S 27%"}, {"frequency_cm-1": 124, "symmetry": "A″ (∥ b)", "relative_intensity": 0, "raman_active": true, "kinetic_energy": "Fe 49%, Ag 28%, S 22%"}, {"frequency_cm-1": 159, "symmetry": "A″ (∥ b)", "relative_intensity": 0, "raman_active": true, "kinetic_energy": "S 61%, Si 24%"}, {"frequency_cm-1": 163, "symmetry": "A′ (⊥ b)", "relative_intensity": 13, "raman_active": true, "kinetic_energy": "S 54%, Fe 19%, Si 15%"}, {"frequency_cm-1": 181, "symmetry": "A″ (∥ b)", "relative_intensity": 10, "raman_active": true, "kinetic_energy": "S 63%, Fe 25%"}, {"frequency_cm-1": 193, "symmetry": "A′ (⊥ b)", "relative_intensity": 0, "raman_active": true, "kinetic_energy": "S 69%"}, {"frequency_cm-1": 195, "symmetry": "A′ (⊥ b)", "relative_intensity": 14, "raman_active": true, "kinetic_energy": "S 46%, Fe 31%"}, {"frequency_cm-1": 200, "symmetry": "A′ (⊥ b)", "relative_intensity": 0, "raman_active": true, "kinetic_energy": "S 77%"}, {"frequency_cm-1": 204, "symmetry": "A″ (∥ b)", "relative_intensity": 0, "raman_active": true, "kinetic_energy": "S 62%"}, {"frequency_cm-1": 211, "symmetry": "A″ (∥ b)", "relative_intensity": 3, "raman_active": true, "kinetic_energy": "S 82%"}, {"frequency_cm-1": 225, "symmetry": "A″ (∥ b)", "relative_intensity": 0, "raman_active": true, "kinetic_energy": "S 80%"}, {"frequency_cm-1": 230, "symmetry": "A′ (⊥ b)", "relative_intensity": 4, "raman_active": true, "kinetic_energy": "S 82%"}, {"frequency_cm-1": 239, "symmetry": "A″ (∥ b)", "relative_intensity": 0, "raman_active": true, "kinetic_energy": "S 88%"}, {"frequency_cm-1": 240, "symmetry": "A′ (⊥ b)", "relative_intensity": 1, "raman_active": true, "kinetic_energy": "S 90%"}, {"frequency_cm-1": 252, "symmetry": "A″ (∥ b)", "relative_intensity": 4, "raman_active": true, "kinetic_energy": "S 81%"}, {"frequency_cm-1": 254, "symmetry": "A′ (⊥ b)", "relative_intensity": 1, "raman_active": true, "kinetic_energy": "S 88%"}, {"frequency_cm-1": 268, "symmetry": "A″ (∥ b)", "relative_intensity": 3, "raman_active": true, "kinetic_energy": "S 78%, Fe 18%"}, {"frequency_cm-1": 269, "symmetry": "A′ (⊥ b)", "relative_intensity": 2, "raman_active": true, "kinetic_energy": "S 93%"}, {"frequency_cm-1": 297, "symmetry": "A″ (∥ b)", "relative_intensity": 4, "raman_active": true, "kinetic_energy": "S 89%"}, {"frequency_cm-1": 306, "symmetry": "A′ (⊥ b)", "relative_intensity": 18, "raman_active": true, "kinetic_energy": "S 74%, Fe 18%"}, {"frequency_cm-1": 311, "symmetry": "A′ (⊥ b)", "relative_intensity": 5, "raman_active": true, "kinetic_energy": "S 75%, Fe 23%"}, {"frequency_cm-1": 311, "symmetry": "A″ (∥ b)", "relative_intensity": 2, "raman_active": true, "kinetic_energy": "S 71%, Fe 27%"}, {"frequency_cm-1": 322, "symmetry": "A′ (⊥ b)", "relative_intensity": 19, "raman_active": true, "kinetic_energy": "S 72%, Fe 22%"}, {"frequency_cm-1": 329, "symmetry": "A″ (∥ b)", "relative_intensity": 5, "raman_active": true, "kinetic_energy": "S 80%, Fe 17%"}, {"frequency_cm-1": 385, "symmetry": "A′ (⊥ b)", "relative_intensity": 0, "raman_active": true, "kinetic_energy": "S 100%"}, {"frequency_cm-1": 386, "symmetry": "A″ (∥ b)", "relative_intensity": 0, "raman_active": true, "kinetic_energy": "S 96%"}, {"frequency_cm-1": 483, "symmetry": "A′ (⊥ b)", "relative_intensity": 23, "raman_active": true, "kinetic_energy": "Si 61%, S 39%", "motion": "stretches Si–S"}, {"frequency_cm-1": 486, "symmetry": "A′ (⊥ b)", "relative_intensity": 71, "raman_active": true, "kinetic_energy": "Si 60%, S 40%", "motion": "stretches Si–S"}, {"frequency_cm-1": 494, "symmetry": "A″ (∥ b)", "relative_intensity": 74, "raman_active": true, "kinetic_energy": "Si 61%, S 39%", "motion": "stretches Si–S"}, {"frequency_cm-1": 495, "symmetry": "A′ (⊥ b)", "relative_intensity": 100, "raman_active": true, "kinetic_energy": "Si 62%, S 38%", "motion": "stretches Si–S"}, {"frequency_cm-1": 500, "symmetry": "A″ (∥ b)", "relative_intensity": 6, "raman_active": true, "kinetic_energy": "Si 63%, S 37%", "motion": "stretches Si–S"}, {"frequency_cm-1": 509, "symmetry": "A″ (∥ b)", "relative_intensity": 3, "raman_active": true, "kinetic_energy": "Si 63%, S 37%", "motion": "stretches Si–S"}]}, "structure": {"cell": {"a": 6.437, "b": 6.606, "c": 10.09, "beta": 129.03}, "sites": [["Ag", "2a", 0, 0.1491, 0], ["Ag", "2a", 0.2367, 0.3215, 0.7456], ["Fe", "2a", 0.7462, 0.3177, 0.2402], ["Si", "2a", 0.5014, 0.1857, 0.4941], ["S", "2a", 0.153, 0.1982, 0.4773], ["S", "2a", 0.4119, 0.3169, 0.2699], ["S", "2a", 0.6131, 0.1238, 0.0068], ["S", "2a", 0.8217, 0.3407, 0.7207]], "relaxed_in": "r²SCAN", "starting_structure": "a calculated one from the Materials Project"}, "ground_state": {"method": "r²SCAN", "program": "dft", "energy_above_hull_meV_per_atom": 6, "magnetic_order": "antiferromagnetic"}, "notes_on_the_results": {"notes": ["The Born charges, as means over directions and each element's atoms, are 1.01 for Ag, 2.00 for Fe, 3.09 for Si and −1.78 for S. A line's dipole needn't follow from the mean Born charges, since their principal values run from −2.80 to −0.97 for S.", "The remaining notes are on the crystal's structure and ground state.", "Without a U, the gap in r²SCAN of a compound with moments on an open d shell can be several times too narrow."]}, "run_times": {"this_property": ["r²SCAN finite-difference Γ-point phonons with their ground state (32 atoms, 32 k-points, spin-polarised): 1.9 h on 16 vCPUs (AMD EPYC).", "r²SCAN single point with Berry-phase polarisation, 49 runs (32 atoms, 96 k-points, spin-polarised): 9.2 to 22 min each on 16 vCPUs (AMD EPYC), summing to 9.7 h.", "HSE06 single point (32 atoms, 18 k-points, spin-polarised): 3.5 min on 16 vCPUs (AMD EPYC).", "HSE06 DFPT permittivity and Born charges with their ground state (32 atoms, 18 k-points, further k-points of its own for the field's response, spin-polarised): 28 min on 32 vCPUs (AMD EPYC).", "Together these used 202 vCPU-hours."]}}